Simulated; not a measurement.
{"material": "Rh(001) on YAlO₃(100) (orthorhombic perovskite structure)", "family": "metal films on oxides and halides", "design": {"metal": "Rh(001)", "substrate": "YAlO3(100)"}, "interface": "Rh(001) on YAlO₃(100) (orthorhombic perovskite structure)", "metal_structure": "fcc", "model": "A clean film on a clean face, at 0 K. It is strained to a common cell with at least six of its atoms to a layer, and never to a smaller one or a multiple of that, even where the two lattices match, so it usually meets the face at many different sites. The work of adhesion is the work to part them, or twice the metal's surface energy if that is less. The contact angle follows from it by the Young–Dupré equation.", "method": "r²SCAN+rVV10 with PAW at 450 eV, in the DFT code. The learned potential PET-MAD searched for the face's reconstruction and the film's placing, and DFT relaxed the lowest that it found, with the ceramic's lower half held and the film's outer layers rigid. There is no dipole correction. Each material's crystal and surface energy, and an insulator's band edges, were calculated once beforehand, and aren't among this design's timed runs.", "check_against_measurements": {"summary": "The work of adhesion was compared with published wetting, mostly read at second hand (Harding 1970, Ogino 1973, Li 1992, Gladkikh 2015, and others). Nearly all is of liquid drops, whose works were divided by 0.78, the median ratio of the liquids' measured tensions to the calculated surface energies. On 46 pairs, changes were 0.73 J/m² off, against 0.84 for predicting none, but changes of substrate alone were no better than predicting none, and Fe, Co and Ni on silica came out about 1 J/m² too low. So the least change is supported only for a change of metal. A single contact angle, fitted to all pairs, does better, at 0.60. Pairs that reacted in the laboratory were left out, though some are allowed here, such as Ti on MgO. The angle was not scored, and the height and the barrier are unchecked. Three pairs that were found later, on Y₂O₃ and BaTiO₃, were missed by 0.4 to 0.6 J/m², and leave those figures nearly as they are. Only 16 of the listed crystals were compared, so the rest are unchecked, as are films of Sb, Bi and compounds.", "properties": {"work of adhesion": {"bar": "missed, with an error in a change of 0.73 J/m² where at most 0.45 was allowed, and 73% of signs right where 80% were needed", "least_change_taken_as_resolved": "0.8 J/m²"}}, "failed": {"a work of adhesion's change between two substrates": "an error in a change of 0.68 J/m², against a bar of 0.45 and 0.60 for predicting no change"}}, "work_of_adhesion_J_per_m2": 1.66, "work_to_part_J_per_m2": 1.66, "work_to_part_before_sides_relax_J_per_m2": 2.0, "work_to_part_by_PET_MAD_J_per_m2": 1.11, "given_back_as_sides_relax_J_per_m2": {"film": 0.06, "ceramic": 0.28}, "contact_angle_degrees": 117, "metal_surface_energy_J_per_m2": 3.08, "ceramic_surface_energy_mean_of_both_faces_J_per_m2": 1.93, "first_layer_above_highest_ceramic_atom_angstrom": 1.85, "first_layer_to_nearest_ceramic_atom": {"Rh–O": {"least_angstrom": 2.01, "mean_angstrom": 2.66, "film_atoms": 16, "film_atoms_near_the_least": 6, "near_means_within_angstrom": 0.35}, "Rh–Y": {"least_angstrom": 2.67, "mean_angstrom": 3.28, "film_atoms": 16, "film_atoms_near_the_least": 3, "near_means_within_angstrom": 0.35}, "Rh–Al": {"least_angstrom": 2.94, "mean_angstrom": 3.52, "film_atoms": 16, "film_atoms_near_the_least": 4, "near_means_within_angstrom": 0.35}}, "in_the_top_angstrom_of_a_cell_of_the_bare_face": "4 O, 1 Y and 2 Al", "area_angstrom2": 114.2, "film_principal_strains": [0.0233, -0.0283], "angle_as_laid_between_film_shortest_in_plane_bond_and_face_shortest_repeat_degrees": 43.5, "k_mesh": [4, 2, 1], "electron_barrier_with_HSE06_edges_eV": 3.71, "ceramic_HSE06_gap_on_its_mesh_eV": 7.38, "barrier_range_over_the_middle_atoms_eV": 0.25, "barrier_definition": "The bulk's HSE06 conduction edge, lined up on the electrostatic potential at the slab's middle atoms, less the slab's r²SCAN+rVV10 Fermi level. The range is the span of those atoms' line-ups. That span is between single sites of a thin, relaxed slab, and isn't the mean's error. In 173 test designs the innermost atoms alone moved the mean by at most about 0.25 eV.", "bulk_HSE06_and_r2SCAN_edges_seconds_on_16_CPUs": 37, "crystals": ["YAlO₃ is indexed in Pnma, with a = 5.310 Å, b = 7.362 Å, c = 5.168 Å, as DFT relaxed it. It started from the Materials Project's entry mp-3792, which PET-MAD relaxed first."], "structure_relaxed_by_PET_MAD": {"cell_angstrom": [[-7.362, 0.0, 0.0], [0.0, -15.505, 0.0], [0.0, 0.0, 28.467]], "elements": ["O", "O", "O", "O", "O", "O", "Y", "Y", "Y", "O", "O", "O", "Al", "Al", "Al", "Al", "Al", "Al", "O", "O", "O", "Y", "Y", "Y", "O", "O", "O", "O", "O", "O", "O", "O", "O", "O", "O", "O", "Y", "Y", "Y", "O", "O", "O", "Al", "Al", "Al", "Al", "Al", "Al", "O", "O", "O", "Y", "Y", "Y", "O", "O", "O", "O", "O", "O", "O", "O", "O", "O", "O", "O", "Y", "Y", "Y", "O", "O", "O", "Al", "Al", "Al", "Al", "Al", "Al", "O", "O", "O", "Y", "Y", "Y", "O", "O", "O", "O", "O", "O", "O", "O", "O", "O", "O", "O", "Y", "Y", "Y", "O", "O", "O", "Al", "Al", "Al", "Al", "Al", "Al", "O", "O", "O", "Y", "Y", "Y", "O", "O", "O", "O", "O", "O", "Rh", "Rh", "Rh", "Rh", "Rh", "Rh", "Rh", "Rh", "Rh", "Rh", "Rh", "Rh", "Rh", "Rh", "Rh", "Rh", "Rh", "Rh", "Rh", "Rh", "Rh", "Rh", "Rh", "Rh", "Rh", "Rh", "Rh", "Rh", "Rh", "Rh", "Rh", "Rh", "Rh", "Rh", "Rh", "Rh", "Rh", "Rh", "Rh", "Rh", "Rh", "Rh", "Rh", "Rh", "Rh", "Rh", "Rh", "Rh", "Rh", "Rh", "Rh", "Rh", "Rh", "Rh", "Rh", "Rh", "Rh", "Rh", "Rh", "Rh", "Rh", "Rh", "Rh", "Rh"], "positions_angstrom": [[-7.246, -8.692, 5.5], [-7.246, -3.524, 5.5], [-7.246, -13.861, 5.5], [-3.8, -8.693, 5.5], [-3.8, -3.524, 5.5], [-3.8, -13.861, 5.5], [-1.842, -7.895, 6.146], [-1.842, -2.726, 6.146], [-1.842, -13.063, 6.146], [-5.522, -5.597, 6.19], [-5.522, -0.428, 6.19], [-5.522, -10.765, 6.19], [-7.26, -10.21, 6.499], [-7.26, -5.041, 6.499], [-7.26, -15.378, 6.499], [-3.785, -10.21, 6.499], [-3.785, -5.041, 6.499], [-3.785, -15.378, 6.499], [-1.841, -10.12, 6.425], [-1.841, -4.952, 6.425], [-1.841, -15.288, 6.425], [-5.522, -7.782, 6.552], [-5.522, -2.613, 6.552], [-5.522, -12.95, 6.552], [-3.39, -6.668, 7.439], [-3.39, -1.499, 7.439], [-3.39, -11.836, 7.439], [-0.292, -6.668, 7.439], [-0.292, -1.499, 7.439], [-0.292, -11.836, 7.439], [-4.002, -9.301, 8.054], [-4.002, -4.132, 8.054], [-4.002, -14.469, 8.054], [-7.042, -9.301, 8.054], [-7.042, -4.132, 8.054], [-7.042, -14.469, 8.054], [-1.841, -5.284, 8.748], [-1.841, -0.115, 8.748], [-1.841, -10.452, 8.748], [-5.522, -7.305, 8.93], [-5.522, -2.137, 8.93], [-5.522, -12.474, 8.93], [-7.33, -7.74, 9.038], [-7.33, -2.571, 9.038], [-7.33, -12.908, 9.038], [-3.714, -7.74, 9.038], [-3.714, -2.571, 9.038], [-3.714, -12.908, 9.038], [-1.841, -8.166, 9.087], [-1.841, -2.997, 9.087], [-1.841, -13.334, 9.087], [-5.522, -10.284, 9.427], [-5.522, -5.116, 9.427], [-5.522, -15.453, 9.427], [-0.323, -6.236, 10.169], [-0.323, -1.067, 10.169], [-0.323, -11.404, 10.169], [-3.358, -6.236, 10.169], [-3.358, -1.067, 10.169], [-3.358, -11.404, 10.169], [-7.052, -8.814, 10.673], [-7.046, -3.645, 10.667], [-7.055, -13.97, 10.709], [-3.993, -8.815, 10.674], [-3.999, -3.645, 10.668], [-3.99, -13.97, 10.71], [-1.842, -7.713, 11.364], [-1.842, -2.537, 11.387], [-1.842, -12.86, 11.414], [-5.522, -5.617, 11.66], [-5.522, -0.396, 11.689], [-5.522, -10.758, 11.679], [-0.016, -10.353, 11.769], [-0.016, -5.179, 11.749], [-0.024, -15.499, 11.791], [-3.666, -10.354, 11.769], [-3.667, -5.179, 11.749], [-3.658, -15.499, 11.791], [-1.841, -9.916, 11.883], [-1.841, -4.748, 11.857], [-1.841, -15.054, 11.937], [-5.523, -7.85, 12.04], [-5.523, -2.651, 12.024], [-5.523, -13.015, 12.12], [-3.348, -6.739, 12.779], [-3.362, -1.547, 12.782], [-3.371, -11.887, 12.832], [-0.335, -6.739, 12.778], [-0.319, -1.549, 12.78], [-0.312, -11.888, 12.831], [-3.966, -9.278, 13.388], [-3.994, -4.145, 13.36], [-3.982, -14.47, 13.501], [-7.08, -9.279, 13.388], [-7.052, -4.146, 13.36], [-7.064, -14.471, 13.501], [-1.842, -5.24, 14.134], [-1.842, 0.012, 14.267], [-1.842, -10.36, 14.176], [-5.522, -7.486, 14.331], [-5.521, -2.315, 14.28], [-5.522, -12.538, 14.357], [-0.062, -7.704, 14.334], [-0.089, -2.574, 14.283], [-0.049, -12.834, 14.451], [-3.62, -7.704, 14.335], [-3.592, -2.574, 14.284], [-3.634, -12.833, 14.452], [-1.842, -8.169, 14.642], [-1.841, -3.095, 14.444], [-1.842, -13.28, 14.579], [-5.524, -10.308, 14.792], [-5.524, -5.214, 14.756], [-5.522, -0.136, 14.838], [-0.171, -6.152, 15.279], [-0.23, -1.165, 15.414], [-0.202, -11.214, 15.402], [-3.515, -6.15, 15.28], [-3.456, -1.164, 15.416], [-3.485, -11.212, 15.403], [-9.213, -4.193, 17.315], [-7.318, -2.276, 17.222], [-9.214, -8.185, 17.202], [-7.388, -6.171, 17.292], [-5.534, -4.211, 17.348], [-11.109, -2.278, 17.222], [-9.212, -12.028, 17.337], [-7.361, -10.048, 17.197], [-5.532, -8.154, 17.249], [-11.04, -6.171, 17.293], [-9.213, -15.832, 17.367], [-7.329, -13.949, 17.309], [-5.532, -12.021, 17.382], [-11.064, -10.047, 17.199], [-5.532, -15.83, 17.524], [-11.098, -13.948, 17.311], [-11.044, -4.21, 19.138], [-9.215, -2.302, 19.169], [-11.044, -8.166, 19.091], [-9.214, -6.18, 19.157], [-7.384, -4.212, 19.139], [-5.534, -2.298, 19.198], [-11.041, -12.0, 19.16], [-9.214, -10.065, 19.175], [-7.384, -8.165, 19.09], [-5.533, -6.19, 19.14], [-11.017, -15.869, 19.215], [-9.214, -13.925, 19.176], [-7.389, -12.001, 19.159], [-5.533, -10.058, 19.149], [-7.413, -15.869, 19.214], [-5.534, -13.919, 19.23], [-9.214, -4.24, 21.073], [-7.374, -2.302, 21.073], [-9.214, -8.116, 21.073], [-7.374, -6.178, 21.073], [-5.533, -4.24, 21.073], [-11.055, -2.302, 21.073], [-9.214, -11.993, 21.073], [-7.374, -10.055, 21.073], [-5.533, -8.116, 21.073], [-11.055, -6.178, 21.073], [-9.214, -15.869, 21.073], [-7.374, -13.931, 21.073], [-5.533, -11.993, 21.073], [-11.055, -10.055, 21.073], [-5.533, -15.869, 21.073], [-11.055, -13.931, 21.073], [-11.054, -4.24, 22.967], [-9.214, -2.302, 22.967], [-11.054, -8.116, 22.967], [-9.214, -6.178, 22.967], [-7.374, -4.24, 22.967], [-5.533, -2.302, 22.967], [-11.054, -11.993, 22.967], [-9.214, -10.055, 22.967], [-7.374, -8.116, 22.967], [-5.533, -6.178, 22.967], [-11.054, -15.869, 22.967], [-9.214, -13.931, 22.967], [-7.374, -11.993, 22.967], [-5.533, -10.055, 22.967], [-7.374, -15.869, 22.967], [-5.533, -13.931, 22.967]]}, "structure_relaxed_by_DFT": {"cell_angstrom": [[-7.362, 0.0, 0.0], [0.0, -15.505, 0.0], [0.0, 0.0, 28.467]], "elements": ["O", "O", "O", "O", "O", "O", "Y", "Y", "Y", "O", "O", "O", "Al", "Al", "Al", "Al", "Al", "Al", "O", "O", "O", "Y", "Y", "Y", "O", "O", "O", "O", "O", "O", "O", "O", "O", "O", "O", "O", "Y", "Y", "Y", "O", "O", "O", "Al", "Al", "Al", "Al", "Al", "Al", "O", "O", "O", "Y", "Y", "Y", "O", "O", "O", "O", "O", "O", "O", "O", "O", "O", "O", "O", "Y", "Y", "Y", "O", "O", "O", "Al", "Al", "Al", "Al", "Al", "Al", "O", "O", "O", "Y", "Y", "Y", "O", "O", "O", "O", "O", "O", "O", "O", "O", "O", "O", "O", "Y", "Y", "Y", "O", "O", "O", "Al", "Al", "Al", "Al", "Al", "Al", "O", "O", "O", "Y", "Y", "Y", "O", "O", "O", "O", "O", "O", "Rh", "Rh", "Rh", "Rh", "Rh", "Rh", "Rh", "Rh", "Rh", "Rh", "Rh", "Rh", "Rh", "Rh", "Rh", "Rh", "Rh", "Rh", "Rh", "Rh", "Rh", "Rh", "Rh", "Rh", "Rh", "Rh", "Rh", "Rh", "Rh", "Rh", "Rh", "Rh", "Rh", "Rh", "Rh", "Rh", "Rh", "Rh", "Rh", "Rh", "Rh", "Rh", "Rh", "Rh", "Rh", "Rh", "Rh", "Rh", "Rh", "Rh", "Rh", "Rh", "Rh", "Rh", "Rh", "Rh", "Rh", "Rh", "Rh", "Rh", "Rh", "Rh", "Rh", "Rh"], "positions_angstrom": [[-7.246, -8.692, 5.5], [-7.246, -3.524, 5.5], [-7.246, -13.861, 5.5], [-3.8, -8.693, 5.5], [-3.8, -3.524, 5.5], [-3.8, -13.861, 5.5], [-1.842, -7.895, 6.146], [-1.842, -2.726, 6.146], [-1.842, -13.063, 6.146], [-5.522, -5.597, 6.19], [-5.522, -0.428, 6.19], [-5.522, -10.765, 6.19], [-7.26, -10.21, 6.499], [-7.26, -5.041, 6.499], [-7.26, -15.378, 6.499], [-3.785, -10.21, 6.499], [-3.785, -5.041, 6.499], [-3.785, -15.378, 6.499], [-1.841, -10.12, 6.425], [-1.841, -4.952, 6.425], [-1.841, -15.288, 6.425], [-5.522, -7.782, 6.552], [-5.522, -2.613, 6.552], [-5.522, -12.95, 6.552], [-3.39, -6.668, 7.439], [-3.39, -1.499, 7.439], [-3.39, -11.836, 7.439], [-0.292, -6.668, 7.439], [-0.292, -1.499, 7.439], [-0.292, -11.836, 7.439], [-4.002, -9.301, 8.054], [-4.002, -4.132, 8.054], [-4.002, -14.469, 8.054], [-7.042, -9.301, 8.054], [-7.042, -4.132, 8.054], [-7.042, -14.469, 8.054], [-1.841, -5.284, 8.748], [-1.841, -0.115, 8.748], [-1.841, -10.452, 8.748], [-5.522, -7.305, 8.93], [-5.522, -2.137, 8.93], [-5.522, -12.474, 8.93], [-7.33, -7.74, 9.038], [-7.33, -2.571, 9.038], [-7.33, -12.908, 9.038], [-3.714, -7.74, 9.038], [-3.714, -2.571, 9.038], [-3.714, -12.908, 9.038], [-1.841, -8.166, 9.087], [-1.841, -2.997, 9.087], [-1.841, -13.334, 9.087], [-5.522, -10.284, 9.427], [-5.522, -5.116, 9.427], [-5.522, -15.453, 9.427], [-0.323, -6.236, 10.169], [-0.323, -1.067, 10.169], [-0.323, -11.404, 10.169], [-3.358, -6.236, 10.169], [-3.358, -1.067, 10.169], [-3.358, -11.404, 10.169], [-7.052, -8.813, 10.659], [-7.046, -3.644, 10.655], [-7.052, -13.966, 10.69], [-3.993, -8.813, 10.659], [-3.998, -3.644, 10.655], [-3.992, -13.966, 10.69], [-1.841, -7.705, 11.358], [-1.841, -2.534, 11.398], [-1.841, -12.855, 11.415], [-5.522, -5.613, 11.654], [-5.522, -0.386, 11.676], [-5.522, -10.75, 11.671], [-0.014, -10.345, 11.762], [-0.015, -5.17, 11.748], [-0.021, -15.487, 11.778], [-3.668, -10.345, 11.762], [-3.667, -5.17, 11.748], [-3.661, -15.486, 11.779], [-1.841, -9.908, 11.861], [-1.841, -4.744, 11.841], [-1.841, -15.044, 11.906], [-5.522, -7.844, 12.027], [-5.521, -2.642, 12.018], [-5.522, -13.008, 12.111], [-3.348, -6.734, 12.757], [-3.362, -1.526, 12.767], [-3.376, -11.876, 12.812], [-0.334, -6.734, 12.757], [-0.319, -1.526, 12.766], [-0.306, -11.877, 12.812], [-3.961, -9.277, 13.366], [-4.001, -4.13, 13.34], [-3.984, -14.456, 13.46], [-7.083, -9.276, 13.366], [-7.043, -4.13, 13.34], [-7.059, -14.456, 13.46], [-1.841, -5.218, 14.135], [-1.839, 0.021, 14.232], [-1.841, -10.358, 14.157], [-5.522, -7.495, 14.311], [-5.52, -2.273, 14.251], [-5.522, -12.539, 14.36], [-0.069, -7.696, 14.294], [-0.088, -2.55, 14.262], [-0.055, -12.823, 14.422], [-3.614, -7.696, 14.295], [-3.593, -2.549, 14.263], [-3.627, -12.824, 14.422], [-1.841, -8.17, 14.642], [-1.841, -3.069, 14.384], [-1.841, -13.268, 14.535], [-5.522, -10.3, 14.768], [-5.522, -5.216, 14.725], [-5.521, -0.095, 14.794], [-0.161, -6.16, 15.242], [-0.244, -1.148, 15.405], [-0.204, -11.217, 15.376], [-3.522, -6.16, 15.243], [-3.434, -1.147, 15.408], [-3.475, -11.219, 15.38], [-9.214, -4.246, 17.307], [-7.338, -2.318, 17.19], [-9.211, -8.168, 17.178], [-7.375, -6.172, 17.25], [-5.532, -4.233, 17.33], [-11.089, -2.319, 17.189], [-9.214, -12.063, 17.257], [-7.353, -10.067, 17.167], [-5.532, -8.15, 17.242], [-11.05, -6.174, 17.251], [-9.213, -15.837, 17.272], [-7.342, -13.943, 17.29], [-5.531, -12.064, 17.321], [-11.072, -10.064, 17.168], [-5.532, -15.845, 17.449], [-11.084, -13.943, 17.29], [-11.048, -4.224, 19.115], [-9.213, -2.32, 19.123], [-11.046, -8.158, 19.076], [-9.212, -6.191, 19.11], [-7.378, -4.224, 19.114], [-5.532, -2.297, 19.15], [-11.036, -11.994, 19.127], [-9.212, -10.058, 19.116], [-7.379, -8.157, 19.076], [-5.532, -6.194, 19.098], [-11.012, -15.882, 19.151], [-9.213, -13.938, 19.133], [-7.39, -11.994, 19.126], [-5.531, -10.076, 19.11], [-7.415, -15.882, 19.15], [-5.532, -13.929, 19.182], [-9.213, -4.248, 21.027], [-7.372, -2.31, 21.027], [-9.213, -8.125, 21.027], [-7.372, -6.187, 21.027], [-5.532, -4.248, 21.027], [-11.053, -2.31, 21.027], [-9.213, -12.001, 21.027], [-7.372, -10.063, 21.027], [-5.532, -8.125, 21.027], [-11.053, -6.187, 21.027], [-9.213, -15.878, 21.027], [-7.372, -13.939, 21.027], [-5.532, -12.001, 21.027], [-11.053, -10.063, 21.027], [-5.532, -15.878, 21.027], [-11.053, -13.939, 21.027], [-11.053, -4.248, 22.921], [-9.213, -2.31, 22.921], [-11.053, -8.125, 22.921], [-9.213, -6.187, 22.921], [-7.372, -4.248, 22.921], [-5.532, -2.31, 22.921], [-11.053, -12.001, 22.921], [-9.213, -10.063, 22.921], [-7.372, -8.125, 22.921], [-5.532, -6.187, 22.921], [-11.053, -15.878, 22.921], [-9.213, -13.939, 22.921], [-7.372, -12.001, 22.921], [-5.532, -10.063, 22.921], [-7.372, -15.878, 22.921], [-5.532, -13.939, 22.921]]}, "run_times": ["search of a film's placings with PET-MAD (184 atoms): 141 s on 16 vCPUs (AMD EPYC).", "r²SCAN+rVV10 relaxation of a slab, 5 runs (64 to 184 atoms): 36 to 549 s each on 16 vCPUs (AMD EPYC).", "r²SCAN+rVV10 levels of a slab (184 atoms): 336 s on 16 vCPUs (AMD EPYC)."]}